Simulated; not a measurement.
{"formula": "Nb4VS8", "space_group": "P6_3/mmc", "property": "surface energy and work function", "of": {"face": "(0 0 0 1)", "terminations": ["V, with 4 S at 1.49 Å beneath it as cut", "4 S, with 4 Nb at 1.57 Å beneath it as cut"]}, "method": {"name": "r²SCAN on a slab", "program": "dft", "known_error": "In our r²SCAN tests on four faces of Fe and Ni, work functions were 0.25 to 1.0 eV too low, and Fe's mean surface energy matched measurement; other magnets' are untested."}, "notes": ["The slab was started in the crystal's magnetic order, and no other was tried at the face.", "The surface stress is rough: in our test on one face of a metal, it went from 0.8 to 1.9 N/m with the mesh and the thickness.", "The moments are sizes, for each element's outermost atoms, however deep those lie. Each is within a sphere whose radius is about 0.4 of its atom's shortest bond, so a change in that bond at the face changes the value by that alone.", "The cut breaks 7.8 V–S (2.44 Å) and 2.6 Nb–V (3.06 Å) bonds per nm², for the two new faces together.", "The slab's two sides differ, so its energy and stress are their means, and any pair of numbers is in the order of the terminations.", "The slab is bare and stoichiometric. A learned potential (PET-OMat) chose its cut and starting positions, from which r²SCAN relaxed it, with its middle held. A reconstruction may have been missed, and no other thickness was tried.", "The remaining notes are on the crystal's structure and ground state.", "Without a U, r²SCAN can turn an insulating sulfide or selenide with moments into a metal, as r²SCAN did GaV₄S₈ in our tests, though most such metals had no gap in HSE06 either.", "r²SCAN can give a metal moments that are too large, or that the real one lacks, and can choose the wrong order."], "caution": "The crystal's structure or ground state is in some doubt; see the notes after the results.", "structure": {"cell": {"a": 6.685, "c": 12.232}, "sites": [["Nb", "2b", 0, 0, 0.25], ["Nb", "6h", 0.4947, 0.9894, 0.25], ["V", "2a", 0, 0, 0], ["S", "4f", "1/3", "2/3", 0.1208], ["S", "12k", 0.1661, 0.3322, 0.6224]], "relaxed_in": "r²SCAN", "starting_structure": "a calculated one from the Materials Project", "slab": {"atoms": 26, "thickness_A": 12.2, "surface_cell": {"a": 6.68, "b": 6.69, "gamma": 60.0}}}, "values": {"mean_surface_energy_J_per_m2": 0.79, "work_function_eV": [3.09, 6.16], "mean_tensile_surface_stress_averaged_over_directions_N_per_m": -0.2, "outer_atoms_move_out_from_slab_middle_A": [{"V": -0.16}, {"S": -0.02}], "moment_within_spheres_of_topmost_atoms_μB": [{"V": 2.25}, {"V": 1.82}], "their_moment_within_spheres_in_the_crystal_μB": [{"V": 1.77}, {"V": 1.77}]}, "ground_state": {"method": "r²SCAN", "program": "dft", "energy_above_hull_meV_per_atom": 0, "magnetic_order": "ferromagnetic", "kind_of_order_is_decided_in_this_method": false}, "notes_on_the_results": {"notes": ["Another cut of this face gives 0.74 J/m².", "The remaining notes are on the crystal's structure and ground state.", "The magnetic order is undecided, since the lowest states are too close to rank with confidence."]}, "run_times": {"this_property": ["The learned potential PET-OMat, first guess at the structure, which DFT may not use (26 atoms): 6 s on 4 vCPUs (AMD EPYC).", "The learned potential PET-OMat, screening and relaxations of candidate slabs, 4 runs: from 66 s (at most 96 atoms, 1 face) to 6.6 min (at most 161 atoms, 9 faces) on 16 vCPUs (AMD EPYC), summing to 11 min.", "r²SCAN relaxation in a fixed cell, 5 runs (spin-polarised, cell with vacuum): from 68 s (26 atoms, 36 k-points, 5 steps) to 12 min (52 atoms, 18 k-points, 18 steps) on 16 vCPUs (AMD EPYC), summing to 22 min.", "r²SCAN single point, 9 runs (spin-polarised): from 76 s (26 atoms, 81 k-points, cell with vacuum) to 4.7 min (52 atoms, 36 k-points, cell with vacuum) on 16 vCPUs (AMD EPYC), summing to 24 min.", "Together these used 15 vCPU-hours.", "These runs were for 5 cuts of its faces together."]}}